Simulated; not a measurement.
{"formula": "TeSe2", "space_group": "C2/m", "property": "refractive index and optical absorption", "method": {"name": "r²SCAN+rVV10 by independent particles, moved to HSE06's gap, without excitons, local fields, phonons or spin–orbit coupling", "program": "dft", "known_error": "In our tests on 54 crystals with direct gaps over 1.2 eV, it missed the refractive index measured below the gap by 3% on average, while Abbe numbers were about a quarter too high, and absorption near the edge was often only half the measured."}, "notes": ["Local fields would lower the index and the absorption most for light polarised perpendicular to its layers. In our tests on four layered semiconductors, that index less the one within the layers was 0.2 to 0.6 too high, so a large birefringence may be half the real one, and a small one many times too small or of the wrong sign. If p, d or f levels of Te form a band edge, spin–orbit coupling mixes them, which can shrink the spread between polarisations.", "The onsets share the error of HSE06's gap. In our tests on 150 semiconductors to which it gave 1 to 4 eV, HSE06 missed the measured gap by 0.3 eV on average, and was up to about 1 eV too narrow in ionic ones.", "Coordinates of k are in the reciprocal axes of the conventional cell.", "The remaining notes are on the crystal's structure and ground state.", "Without spin–orbit coupling, a narrow gap in r²SCAN+rVV10 of a compound of Sb, Te, Hg or Tl can be too wide as well as too narrow."], "values": {"refractive_index_at_long_wavelengths": 3.53, "electronic_permittivity": 12.4, "refractive_index_at_589_nm": 4.63, "refractive_index_at_589_nm_by_polarisation": {"at 3° from a": 3.02, "nearly perpendicular to the ab plane": 5.13, "along b": 5.38}, "birefringence_at_long_wavelengths": 1.373, "birefringence_at_589_nm": 2.358, "abbe_number": null, "onset_of_direct_absorption_at_1_per_μm_eV": 1.59, "onset_above_band_gap_eV": 0.42, "onset_of_direct_absorption_at_10_per_μm_eV": 1.87, "direct_absorption_at_589_nm_per_μm": 19, "efficiency_of_an_ideal_solar_cell_0.5_μm_thick_by_direct_absorption_percent": 20.4}, "structure": {"cell": {"a": 10.18, "b": 3.925, "c": 5.105, "beta": 109.18}, "sites": [["Te", "2a", 0, 0, 0], ["Se", "4i", 0.4044, 0, 0.5841]], "relaxed_in": "r²SCAN+rVV10", "starting_structure": "a calculated one from the Alexandria database"}, "ground_state": {"method": "r²SCAN+rVV10", "program": "dft", "energy_above_hull_meV_per_atom": 58, "magnetic_order": "none"}, "notes_on_the_results": {"notes": ["Every transition is moved up by 0.42 eV, which makes the least direct gap 1.59 eV, as in HSE06. The band gap in HSE06 is 1.17 eV, and without phonons nothing is absorbed between the two.", "The transition across r²SCAN+rVV10's least direct gap, at a point near k = (0.98, 0.25, −0.48), is allowed: its Kane energy 2|p|²/m is 1.90 eV, as a mean over polarisations.", "Some polarisation reaches 1 per μm at 1.59 eV, and at 1.81 eV all of them do, a spread of 0.23 eV. The first polarisation lies along b and the last at 22° from a, 90° apart.", "Up to 9 eV, the mean ε₂, smoothed by 0.1 eV, has peaks of 23 at 2.9 eV and 4.8 at 7.3 eV.", "Light of 589 nm lies above the direct gap, so the index there is the real part of a complex one, which we haven't tested and which can change fast with the wavelength. The mean index doesn't rise from 656 nm to 486, where it is 4.80 and 4.70, so it has no Abbe number.", "Sunlight (AM1.5G) offers 41.3 mA/cm² above the band gap of 1.17 eV, of which a film 500 nm thick on a mirror, with no reflection at its front, absorbs 25.5 by direct transitions. With only the radiative loss of a perfect absorber with that gap, a film's efficiency would be 20.4%. With so indirect a gap a real film also absorbs with a phonon's help, as silicon does, and could be far more efficient.", "The remaining notes are on the crystal's structure and ground state.", "The crystal lies 58 meV per atom above another structure of this formula, one from the Materials Project in space group C2, whose strongest bonds, judged by their lengths, form chains."]}, "run_times": {"this_property": ["HSE06 single point with band energies (3 atoms, 243 k-points, bands at 8 k-points): 16 s on 16 vCPUs (AMD EPYC).", "r²SCAN+rVV10 single point with independent-particle optics (3 atoms, 360 k-points, 42 bands, k·p interpolation between the k-points): 32 s on 4 vCPUs (AMD EPYC).", "r²SCAN+rVV10 single point with independent-particle optics (3 atoms, 360 k-points, 1 k-point for the optics, 6 empty bands): 14 s on 4 vCPUs (AMD EPYC).", "Together these used 7.3 vCPU-minutes."]}}